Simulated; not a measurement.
{"formula": "Nb2V3Mn", "space_group": "R-3m", "property": "relaxed structure and formation energy", "method": {"name": "r²SCAN", "program": "dft", "known_error": "On magnetic metals in our tests, it missed measured formation enthalpies by 0.08 eV per atom and volumes by 2% on average. Its competing phases and elements may have used any of our builds. Put on one zero, their energies agreed within 0.13 meV per atom in nine of ten, but about one magnetic run in fifty ended in another state."}, "notes": ["A learned potential took the relaxation's first steps, and DFT finished it. No distortion of lower symmetry was looked for, except any that an order of spins or orbitals brings, so the crystal may be unstable against one.", "The hull is built from a list of measured and predicted phases of these elements, in the same method. Most of those were relaxed by a learned potential and then loosely by DFT, which in a few left the potential's cell as it was.", "In our tests the cohesive energies of 22 transition metals missed by 0.4 eV per atom on average, and a compound carries its elements' errors in proportion.", "The states at the Fermi level are averaged over about 0.1 eV.", "The formation energy is relative to bcc Nb, bcc V and antiferromagnetic δ-Mn (lower in r²SCAN than its usual form).", "Our list of phases has no other structure of this formula, so none was compared."], "caution": "Some of these results are doubtful; see the notes after them.", "values": {"formation_energy_eV_per_atom": -0.106, "energy_above_hull_meV_per_atom": 0, "cohesive_energy_eV_per_atom": 5.12, "band_gap_eV": 0.0, "states_at_fermi_level_per_eV_per_atom": 0.43, "unenhanced_sommerfeld_coefficient_mJ_per_K2_per_mol_of_atoms": 1.01, "density_g_per_cm3": 7.45, "volume_Å3_per_atom": 14.61, "magnetic_order": "antiferromagnetic", "kind_of_order_is_decided_in_this_method": false, "net_moment_μB_per_formula_unit": 0.0, "dimensions_of_bonding": 3, "is_polar": false, "nearest_neighbours_Å": {"V–Mn": 2.47, "Nb–V": 2.88}, "neighbours": {"Nb": "9 V (3 at 2.88 and 6 at 2.93 Å), 3 Mn at 2.95 Å and 4 Nb (1 at 3.00 and 3 at 3.07 Å)", "V": "2 Mn at 2.47 Å, 4 V at 2.52 Å and 6 Nb (2 at 2.88 and 4 at 2.93 Å) [icosahedron]", "Mn": "6 V at 2.47 Å and 6 Nb at 2.95 Å [icosahedron]"}, "lowest_mixture_of_other_formulas": [{"formula": "NbV2", "space_group": "P6_3/mmc", "share_of_atoms": 0.5, "formation_energy_eV_per_atom": -0.063, "structure_is_by_analogy": true}, {"formula": "VMn", "space_group": "Pm-3m", "share_of_atoms": 0.333, "formation_energy_eV_per_atom": -0.224, "structure_is_from": "the Materials Project"}, {"formula": "Nb", "share_of_atoms": 0.167}], "energy_above_that_mixture_meV_per_atom": 0}, "structure": {"cell": {"a": 5.044, "c": 11.937}, "sites": [["Nb", "6c", 0, 0, 0.3745], ["V", "9d", 0.5, 0, 0.5], ["Mn", "3a", 0, 0, 0]], "relaxed_in": "r²SCAN", "before_relaxation": {"source": "a calculated one from the Alexandria database", "space_group": "R-3m", "cell": {"a": 5.058, "c": 12.019}, "sites": [["Nb", "6c", 0, 0, 0.3744], ["V", "9d", 0.5, 0, 0.5], ["Mn", "3a", 0, 0, 0]]}}, "notes_on_the_results": {"notes": ["The relaxed crystal is itself among the listed phases, one built by analogy with a form of Ta₂V₃Mn.", "The magnetic order is undecided, since the lowest states are too close to rank with confidence. DFT often gives a metal weak moments that the real one lacks, so this one's may not be real."]}, "run_times": {"relaxation_and_ground_state": ["The learned potential PET-OMat, first guess at the structure, which DFT may not use (6 atoms): 7 s on 4 vCPUs (Intel Xeon).", "r²SCAN single point, 12 runs: from 7 s (6 atoms, 5×5×5 k-mesh, spin-polarised) to 54 s (12 atoms, 256 k-points, spin-polarised, light settings) on 4 vCPUs (AMD EPYC), summing to 4.6 min.", "r²SCAN single point, 8 runs (12 atoms, spin-polarised): from 23 s to 41 s (both of those: 500 k-points) on 16 vCPUs (AMD EPYC), summing to 3.9 min.", "r²SCAN relaxation, 8 runs (spin-polarised): from 11 s (6 atoms, 448 k-points, 5 steps) to 1.8 min (12 atoms, 500 k-points, 8 steps) on 16 vCPUs (AMD EPYC), summing to 3.7 min.", "r²SCAN single point (6 atoms, 8×8×8 k-mesh, spin-polarised, light settings): 2.1 min on 4 vCPUs (AMD EPYC).", "r²SCAN single point with band energies (12 atoms, 500 k-points, bands at 356 k-points, spin-polarised): 59 s on 16 vCPUs (AMD EPYC).", "Together these used 2.7 vCPU-hours."]}}